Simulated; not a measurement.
{"material": "amorphous C₇₈H₂₂ at 1.854 g/cm³", "nominal_atomic_percent": {"C": 78.0, "H": 22.0}, "how_its_cells_were_made": "Learned potentials (NEPs) cooled 6 melts of about 118 atoms (starting temperature 4000 K) at 140 K/ps, at the stated density. Of several coolings of each, the amorphous one of lowest energy was annealed by the learned potential PET-MAD. The amorphous ones were 4 from NEP89. VASP, in r²SCAN+rVV10 without spin, then relaxed each glass's atoms at 0 K. Springs hindered gas molecules from forming while it was hot. The density is an input. So fast a quench leaves far more dangling bonds than a real film has, and the composition may really crystallise or unmix.", "cell": "Number 3 of 4. One cell's values scatter about the glass's.", "atoms_in_the_cell": {"C": 93, "H": 26}, "structure": {"method": "A learned potential's quench, last relaxed in r²SCAN+rVV10 by our DFT code.", "cubic_cell_side_angstrom": 10.079, "positions_angstrom": {"C": [[4.08, 2.08, 4.93], [2.54, 5.21, 3.84], [6.47, 9.74, 1.7], [3.67, 5.76, 8.91], [2.12, 0.61, 1.33], [9.82, 3.57, 1.34], [9.43, 2.1, 9.43], [8.03, 0.24, 4.76], [1.07, 5.09, 3.78], [7.28, 1.07, 9.4], [6.21, 8.47, 3.81], [8.93, 6.97, 7.17], [5.52, 5.53, 7.27], [6.53, 9.09, 0.33], [1.23, 7.86, 7.68], [7.38, 9.97, 7.03], [0.15, 7.58, 6.8], [4.06, 4.29, 0.89], [9.68, 9.38, 3.57], [9.83, 8.17, 4.31], [4.47, 7.74, 7.92], [4.96, 7.96, 3.26], [6.6, 9.87, 9.27], [8.05, 6.41, 4.82], [7.26, 5.47, 1.01], [9.25, 0.83, 5.22], [3.84, 0.62, 5.38], [2.94, 8.43, 1.94], [2.1, 9.19, 1.12], [5.33, 5.55, 4.11], [4.08, 4.57, 9.47], [9.56, 1.03, 6.5], [0.8, 1.79, 9.57], [1.71, 2.26, 4.66], [4.25, 8.85, 2.41], [4.58, 1.05, 1.16], [1.98, 7.72, 8.99], [1.06, 1.57, 0.91], [3.22, 1.8, 9.48], [4.52, 6.62, 3.6], [4.75, 3.68, 8.64], [2.34, 6.28, 9.21], [1.2, 8.47, 0.17], [9.22, 6.98, 0.63], [0.58, 8.19, 5.52], [0.53, 5.62, 2.52], [6.99, 7.74, 0.22], [5.67, 8.33, 7.46], [1.1, 6.77, 1.99], [1.39, 5.33, 9.28], [2.91, 2.88, 4.75], [2.43, 0.02, 5.11], [4.62, 2.28, 9.12], [0.15, 0.61, 4.1], [6.81, 2.01, 0.18], [6.08, 7.68, 6.23], [0.42, 7.42, 0.93], [5.18, 2.92, 4.71], [6.43, 6.22, 6.25], [1.95, 1.94, 8.81], [8.66, 5.73, 1.11], [4.5, 6.31, 7.9], [7.56, 3.09, 0.56], [8.94, 3.01, 0.33], [5.0, 10.03, 1.89], [2.4, 7.2, 2.43], [5.38, 3.61, 1.08], [6.48, 9.41, 7.92], [6.41, 8.59, 5.23], [1.53, 0.87, 4.55], [8.85, 7.14, 3.97], [8.69, 0.45, 7.55], [8.38, 7.66, 9.67], [3.3, 4.21, 4.38], [7.04, 9.14, 2.95], [8.02, 6.43, 6.21], [2.25, 8.54, 7.05], [8.22, 9.7, 3.53], [6.66, 5.64, 4.81], [3.29, 1.17, 0.62], [8.33, 6.87, 8.42], [1.9, 8.88, 5.72], [3.14, 6.36, 3.31], [6.68, 4.13, 1.07], [4.72, 4.28, 4.36], [8.5, 1.27, 8.77], [7.14, 9.74, 5.67], [3.2, 8.51, 8.27], [6.47, 6.63, 0.81], [5.39, 2.18, 0.48], [9.63, 4.89, 1.76], [5.52, 4.16, 7.56], [0.74, 2.63, 1.73]], "H": [[8.76, 8.66, 9.5], [10.01, 1.33, 3.3], [3.98, 5.25, 1.41], [0.47, 1.33, 6.79], [1.66, 4.28, 9.28], [0.54, 9.19, 9.76], [4.07, 0.54, 6.45], [0.69, 4.1, 3.94], [2.29, 0.75, 2.4], [0.66, 5.69, 4.61], [6.13, 3.47, 7.0], [7.52, 6.15, 8.44], [3.24, 3.66, 1.25], [5.11, 1.58, 8.44], [6.22, 2.6, 4.76], [1.91, 2.29, 7.79], [8.52, 7.2, 2.94], [5.44, 6.64, 1.16], [3.43, 9.48, 8.72], [6.99, 0.61, 1.6], [9.28, 9.62, 7.82], [0.78, 2.8, 4.67], [1.28, 2.74, 2.65], [0.34, 5.56, 9.25], [6.98, 4.61, 4.95], [4.57, 10.04, 4.9]]}}, "density": {"method": "It's an input.", "g_per_cm3": 1.85}, "pressure": {"method": "The static pressure at that density, in r²SCAN+rVV10 by our DFT code.", "known_error": "It was within 1.5 GPa of VASP's in 19 films. It depends on the quench, and isn't a prediction of a deposited film's stress.", "gpa": 0.9}, "thermal_conductivity": {"method": "Calculated by the harmonic theory of Allen and Feldman, in r²SCAN+rVV10 without spin, by our plane-wave PAW DFT code. That relaxed the cell's atoms again at its volume, to 0.003 eV/Å, and found its force constants by perturbation theory, at 500 eV and the k-point (¼, ¼, ¼). They were interpolated to 4×4×4 wavevectors. The long-ranged forces of the Born charges are left out in this cell, where the filled and empty levels at that k-point, which may be a defect's, lie within 0.5 eV, and the levels there are smeared by 0.05 eV. A mode's diffusivity sums its couplings to the others by the heat flux, and we gave that sum's delta function a Gaussian's standard deviation of 2.6 meV, which is four spacings of the lower half of the modes. The modes have Bose–Einstein statistics, and the structure is frozen at every temperature. Anharmonicity, the long free paths of sound waves, any electrons' heat and a film's interfaces are left out.", "known_error": "It failed its check, and can read far too low. For 17 films of silicon nitride, silicon and carbon at room temperature, it gave a median 0.7 of the measured value, and 0.4 to 1.0 for eight in ten. It told them apart no better than one constant does. Hydrogenated silicon came out at a third of the measured value, and a bulk diamond-like carbon at under a tenth. Three carbon films read 0.8 to 1.5 at room temperature, and 0.4 to 0.9 at 100 K.", "at_300_k_w_per_m_k": 1.23, "along_x_y_and_z_at_300_k_w_per_m_k": [1.41, 1.39, 0.877], "by_temperature_w_per_m_k": {"100 K": 0.376, "150 K": 0.624, "200 K": 0.854, "250 K": 1.06, "300 K": 1.23, "400 K": 1.49, "500 K": 1.66, "600 K": 1.79}}, "notes_on_the_results": {"remarks": ["2 of the 6 melts ended with crystallites or stacked layers, and are left out."]}, "run_times": ["r²SCAN+rVV10 relaxation, perturbation theory and Allen–Feldman sums in our DFT code (119 atoms): 568 s on 16 vCPUs (AMD EPYC)."]}